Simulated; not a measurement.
{"series": "Dopants on 1.56% of the Ge sites of SiGe (3.7×10²⁰ cm⁻³)", "what_changes": "the dopant", "about": "These values are gathered from the members' own records, and the series may have further members that aren't given here. A pair of members is compared in the methods that have both. The methods disagree on it if two put it in opposite orders, each by more than any stated margin, and it's otherwise too close to tell if one is within that margin. Signs are counted likewise. A percentage is null where the mean size is within the margin. Agreement between methods doesn't show that they're right.", "quantities": [{"quantity": "free electrons for each dopant, with holes negative", "methods_and_checks": ["Plane-wave PAW calculations in VASP 6.6.1 (our patched build) of ordered supercells with the undoped lattice, on r²SCAN's structures (with rVV10 in a layered host), with no spin–orbit coupling. Our own script unfolds their bands onto the host's."], "agreement": {"margin": 0.15, "all methods": {"on_each_pair's_order": {"agree": 91, "disagree": 0, "too_close_to_tell": 29}}, "TASK against r²SCAN": {"on_each_pair's_order": {"agree": 91, "disagree": 0, "too_close_to_tell": 29}, "mean_difference": 0.0, "mean_absolute_difference_as_percent_of_the_mean_size": 0.0}, "LAK against r²SCAN": {"on_each_pair's_order": {"agree": 91, "disagree": 0, "too_close_to_tell": 29}, "mean_difference": 0.0, "mean_absolute_difference_as_percent_of_the_mean_size": 0.0}, "HSE06 against r²SCAN": {"on_each_pair's_order": {"agree": 6, "disagree": 0, "too_close_to_tell": 4}, "mean_difference": 0.0, "mean_absolute_difference_as_percent_of_the_mean_size": 0.0}}}, {"quantity": "the change in the gap between the host's band edges, at the undoped lattice, in eV", "methods_and_checks": ["Plane-wave PAW calculations in VASP 6.6.1 (our patched build) of ordered supercells with the undoped lattice, on r²SCAN's structures (with rVV10 in a layered host), with no spin–orbit coupling. Our own script unfolds their bands onto the host's. None of these functionals has the carriers' dynamical screening, which narrows a real doped crystal's gap, and only the hybrid has part of their exchange. The gap's narrowing by carriers missed our check: for Si in β-Ga₂O₃ and Zn in GaAs, HSE06 gave only about 12% of that inferred from measurements, and the meta-GGAs about 5%. For 11 isovalent dopants in tetrahedral hosts and In₂O₃, HSE06's change of gap, with the lattice free, always had the measured sign, and a median error of 0.02 eV, or 18% (15 to 34% in the meta-GGAs). It missed our check on the differences between one host's dopants. The array's shape matters. For 147 dopants in two shapes of cell, scaled to one concentration, r²SCAN's change of gap differed by a median of 0.012 eV (28% of it), and for one in ten by over 0.04 eV, or more than its own size. The edges are the host's own, at Γ and at 0.83 of the way from Γ to X, and each is the mean of any states that the dopant splits, at one k-point of the cell. Its own states, a split-off one or another valley may lie further into the gap."], "agreement": {"margin": 0.01, "all methods": {"on_each_pair's_order": {"agree": 83, "disagree": 0, "too_close_to_tell": 22}}, "TASK against r²SCAN": {"on_each_pair's_order": {"agree": 84, "disagree": 0, "too_close_to_tell": 21}, "mean_difference": -0.0098, "mean_absolute_difference_as_percent_of_the_mean_size": 22.2}, "LAK against r²SCAN": {"on_each_pair's_order": {"agree": 87, "disagree": 0, "too_close_to_tell": 18}, "mean_difference": -0.00807, "mean_absolute_difference_as_percent_of_the_mean_size": 18.3}, "HSE06 against r²SCAN": {"on_each_pair's_order": {"agree": 4, "disagree": 0, "too_close_to_tell": 6}, "mean_difference": -0.0068, "mean_absolute_difference_as_percent_of_the_mean_size": 35.8}}}, {"quantity": "the change in the gap once the lattice is free, in eV", "methods_and_checks": ["Plane-wave PAW calculations in VASP 6.6.1 (our patched build) of ordered supercells with the undoped lattice, on r²SCAN's structures (with rVV10 in a layered host), with no spin–orbit coupling. Our own script unfolds their bands onto the host's. None of these functionals has the carriers' dynamical screening, which narrows a real doped crystal's gap, and only the hybrid has part of their exchange. The gap's narrowing by carriers missed our check: for Si in β-Ga₂O₃ and Zn in GaAs, HSE06 gave only about 12% of that inferred from measurements, and the meta-GGAs about 5%. For 11 isovalent dopants in tetrahedral hosts and In₂O₃, HSE06's change of gap, with the lattice free, always had the measured sign, and a median error of 0.02 eV, or 18% (15 to 34% in the meta-GGAs). It missed our check on the differences between one host's dopants. The array's shape matters. For 147 dopants in two shapes of cell, scaled to one concentration, r²SCAN's change of gap differed by a median of 0.012 eV (28% of it), and for one in ten by over 0.04 eV, or more than its own size. The edges are the host's own, at Γ and at 0.83 of the way from Γ to X, and each is the mean of any states that the dopant splits, at one k-point of the cell. Its own states, a split-off one or another valley may lie further into the gap. To that is added the undoped host's change of gap, in r²SCAN, under the strain that would free the doped cell."], "agreement": {"margin": 0.01, "all methods": {"on_each_pair's_order": {"agree": 85, "disagree": 0, "too_close_to_tell": 20}}, "TASK against r²SCAN": {"on_each_pair's_order": {"agree": 87, "disagree": 0, "too_close_to_tell": 18}, "mean_difference": -0.00967, "mean_absolute_difference_as_percent_of_the_mean_size": 22.1}, "LAK against r²SCAN": {"on_each_pair's_order": {"agree": 90, "disagree": 0, "too_close_to_tell": 15}, "mean_difference": -0.00767, "mean_absolute_difference_as_percent_of_the_mean_size": 17.5}, "HSE06 against r²SCAN": {"on_each_pair's_order": {"agree": 5, "disagree": 0, "too_close_to_tell": 5}, "mean_difference": -0.0066, "mean_absolute_difference_as_percent_of_the_mean_size": 44.0}}}, {"quantity": "the Fermi level's depth into the valence band, in eV", "methods_and_checks": ["Plane-wave PAW calculations in VASP 6.6.1 (our patched build) of ordered supercells with the undoped lattice, on r²SCAN's structures (with rVV10 in a layered host), with no spin–orbit coupling. Our own script unfolds their bands onto the host's. The rise of the absorption edge, or of the Fermi level over the valence edge, missed our check: for 10 donors in oxides and GaN, HSE06's was always above the measured one, by a median of 0.24 eV, or 82%, and the meta-GGAs' by 0.23 to 0.29 eV. It had the right order in 39 of the 41 pairs of one lab's samples that differ by over 0.05 eV. Between two shapes of cell, for 120 donors and acceptors in r²SCAN, the dopant's effect on the Fermi level differed by a median of 0.006 eV (2% of its depth), and for one in ten by over 0.04 eV (9%). Its effect on the mass differed by under 4% of the mass for nine in ten."], "agreement": {"margin": 0.03, "all methods": {"on_each_pair's_order": {"agree": 17, "disagree": 0, "too_close_to_tell": 11}}, "TASK against r²SCAN": {"on_each_pair's_order": {"agree": 17, "disagree": 0, "too_close_to_tell": 11}, "mean_difference": 0.0209, "mean_absolute_difference_as_percent_of_the_mean_size": 10.5}, "LAK against r²SCAN": {"on_each_pair's_order": {"agree": 11, "disagree": 0, "too_close_to_tell": 10}, "mean_difference": -0.00643, "mean_absolute_difference_as_percent_of_the_mean_size": 3.3}}}, {"quantity": "the holes' optical mass, in free electron masses", "methods_and_checks": ["Plane-wave PAW calculations in VASP 6.6.1 (our patched build) of ordered supercells with the undoped lattice, on r²SCAN's structures (with rVV10 in a layered host), with no spin–orbit coupling. Our own script unfolds their bands onto the host's. The masses missed our check against measured plasma energies: for 10 pairs of host and dopant, HSE06's median error was 32%, and the meta-GGAs' 19 to 34%. In HSE06, Mo in In₂O₃ got no mass, and counts as a miss. P in Ge was within 1%, Sn in In₂O₃ about 10% too light, C in GaAs 45% too heavy, and Nb in SrTiO₃ 65% too light. Two labs' masses for Al in ZnO themselves differ by a factor of 1.8. Between two shapes of cell, for 120 donors and acceptors in r²SCAN, the dopant's effect on the Fermi level differed by a median of 0.006 eV (2% of its depth), and for one in ten by over 0.04 eV (9%). Its effect on the mass differed by under 4% of the mass for nine in ten."], "agreement": {"margin": 0.03, "all methods": {"on_each_pair's_order": {"agree": 11, "disagree": 0, "too_close_to_tell": 17}}, "TASK against r²SCAN": {"on_each_pair's_order": {"agree": 11, "disagree": 0, "too_close_to_tell": 17}, "mean_difference": -0.0231, "mean_absolute_difference_as_percent_of_the_mean_size": 7.3}, "LAK against r²SCAN": {"on_each_pair's_order": {"agree": 6, "disagree": 0, "too_close_to_tell": 15}, "mean_difference": 0.0204, "mean_absolute_difference_as_percent_of_the_mean_size": 6.5}}}, {"quantity": "the holes' optical mass over that of the undoped host's rigid bands with as many, less one, in %", "methods_and_checks": ["Plane-wave PAW calculations in VASP 6.6.1 (our patched build) of ordered supercells with the undoped lattice, on r²SCAN's structures (with rVV10 in a layered host), with no spin–orbit coupling. Our own script unfolds their bands onto the host's. Between two shapes of cell, for 120 donors and acceptors in r²SCAN, the dopant's effect on the Fermi level differed by a median of 0.006 eV (2% of its depth), and for one in ten by over 0.04 eV (9%). Its effect on the mass differed by under 4% of the mass for nine in ten."], "agreement": {"margin": 8.0, "all methods": {"on_each_pair's_order": {"agree": 10, "disagree": 0, "too_close_to_tell": 18}}, "TASK against r²SCAN": {"on_each_pair's_order": {"agree": 10, "disagree": 0, "too_close_to_tell": 18}, "mean_difference": 1.12, "mean_absolute_difference_as_percent_of_the_mean_size": null}, "LAK against r²SCAN": {"on_each_pair's_order": {"agree": 6, "disagree": 0, "too_close_to_tell": 15}, "mean_difference": 1.14, "mean_absolute_difference_as_percent_of_the_mean_size": null}}}, {"quantity": "the lattice's mean linear strain over the dopants' density, in Å³", "methods_and_checks": ["r²SCAN in VASP 6.6.1 (our patched build): the stress of an ordered supercell, relaxed at the undoped lattice, over the host's stiffness. Against measured lattices, for 17 dopants in Si, Ge, diamond, GaAs, GaSb and two oxides, the median error in the strain over the dopants' density was 0.25 Å³, or 9%, with every sign right, which passed our check. In those oxides, Nb's in SrTiO₃ was 1% too large, and Sn's in In₂O₃ 37% too small. It has no layered host."]}, {"quantity": "the scattering potential for holes, in eV Å³", "methods_and_checks": ["Plane-wave PAW calculations in VASP 6.6.1 (our patched build) of ordered supercells with the undoped lattice, on r²SCAN's structures (with rVV10 in a layered host), with no spin–orbit coupling. Our own script unfolds their bands onto the host's. The array folds host states near the valence edge onto each other, and the dopant's self-consistent potential mixes them. The scattering potential is the root-mean-square matrix element between those that first become nearly level, about 0.26 eV from the edge and 0.49 Å⁻¹ apart, times the cell's volume. Where a second band is nearly level at the same wavevector, the mean includes the element with it too, which may be zero by symmetry. In the Born approximation the rate of scattering between them goes as its square. It isn't a mobility, and says nothing of scattering between other states. It's left out where the dopant mixes them strongly with further levels. It hasn't been checked against measurements."], "agreement": {"margin": 10.0, "all methods": {"on_each_pair's_order": {"agree": 8, "disagree": 0, "too_close_to_tell": 2}}, "TASK against r²SCAN": {"on_each_pair's_order": {"agree": 8, "disagree": 0, "too_close_to_tell": 2}, "mean_difference": 0.8, "mean_absolute_difference_as_percent_of_the_mean_size": 1.6}, "LAK against r²SCAN": {"on_each_pair's_order": {"agree": 5, "disagree": 0, "too_close_to_tell": 1}, "mean_difference": 0.5, "mean_absolute_difference_as_percent_of_the_mean_size": 1.1}}}, {"quantity": "the gap between the cell's own filled and empty bands, at the undoped lattice, in eV", "methods_and_checks": ["Plane-wave PAW calculations in VASP 6.6.1 (our patched build) of ordered supercells with the undoped lattice, on r²SCAN's structures (with rVV10 in a layered host), with no spin–orbit coupling. Our own script unfolds their bands onto the host's. It's over the k-points that were run, and counts the dopant's own bands. It's negative where they overlap, and isn't given where the carriers are clearly free or a band is partly filled."], "agreement": {"margin": 0.01, "all methods": {"on_each_pair's_order": {"agree": 20, "disagree": 0, "too_close_to_tell": 1}}, "TASK against r²SCAN": {"on_each_pair's_order": {"agree": 20, "disagree": 0, "too_close_to_tell": 1}, "mean_difference": 0.22, "mean_absolute_difference_as_percent_of_the_mean_size": 58.1}, "LAK against r²SCAN": {"on_each_pair's_order": {"agree": 20, "disagree": 0, "too_close_to_tell": 1}, "mean_difference": 0.231, "mean_absolute_difference_as_percent_of_the_mean_size": 61.1}, "HSE06 against r²SCAN": {"on_each_pair's_order": {"agree": 5, "disagree": 0, "too_close_to_tell": 1}, "mean_difference": 0.238, "mean_absolute_difference_as_percent_of_the_mean_size": 62.5}}}, {"quantity": "the scattering potential for electrons, in eV Å³", "methods_and_checks": ["Plane-wave PAW calculations in VASP 6.6.1 (our patched build) of ordered supercells with the undoped lattice, on r²SCAN's structures (with rVV10 in a layered host), with no spin–orbit coupling. Our own script unfolds their bands onto the host's. The array folds host states near the conduction edge onto each other, and the dopant's self-consistent potential mixes them. The scattering potential is the root-mean-square matrix element between those that first become nearly level, about 0.04 eV from the edge and 0.57 Å⁻¹ apart, times the cell's volume. Where a second band is nearly level at the same wavevector, the mean includes the element with it too, which may be zero by symmetry. In the Born approximation the rate of scattering between them goes as its square. It isn't a mobility, and says nothing of scattering between other states. It's left out where the dopant mixes them strongly with further levels. It hasn't been checked against measurements."], "agreement": {"margin": 10.0, "all methods": {"on_each_pair's_order": {"agree": 11, "disagree": 0, "too_close_to_tell": 10}}, "TASK against r²SCAN": {"on_each_pair's_order": {"agree": 11, "disagree": 0, "too_close_to_tell": 10}, "mean_difference": 7.29, "mean_absolute_difference_as_percent_of_the_mean_size": 47.7}, "LAK against r²SCAN": {"on_each_pair's_order": {"agree": 11, "disagree": 0, "too_close_to_tell": 10}, "mean_difference": 1.14, "mean_absolute_difference_as_percent_of_the_mean_size": 15.6}, "HSE06 against r²SCAN": {"on_each_pair's_order": {"agree": 4, "disagree": 0, "too_close_to_tell": 6}, "mean_difference": 2.0, "mean_absolute_difference_as_percent_of_the_mean_size": 16.4}}}, {"quantity": "the Fermi level's depth into the conduction band, in eV", "methods_and_checks": ["Plane-wave PAW calculations in VASP 6.6.1 (our patched build) of ordered supercells with the undoped lattice, on r²SCAN's structures (with rVV10 in a layered host), with no spin–orbit coupling. Our own script unfolds their bands onto the host's. The rise of the absorption edge, or of the Fermi level over the valence edge, missed our check: for 10 donors in oxides and GaN, HSE06's was always above the measured one, by a median of 0.24 eV, or 82%, and the meta-GGAs' by 0.23 to 0.29 eV. It had the right order in 39 of the 41 pairs of one lab's samples that differ by over 0.05 eV. Between two shapes of cell, for 120 donors and acceptors in r²SCAN, the dopant's effect on the Fermi level differed by a median of 0.006 eV (2% of its depth), and for one in ten by over 0.04 eV (9%). Its effect on the mass differed by under 4% of the mass for nine in ten."], "agreement": {"margin": 0.03, "all methods": {"on_each_pair's_order": {"agree": 0, "disagree": 0, "too_close_to_tell": 3}}, "r²SCAN against HSE06": {"on_each_pair's_order": {"agree": 0, "disagree": 0, "too_close_to_tell": 3}, "mean_difference": -0.005, "mean_absolute_difference_as_percent_of_the_mean_size": 3.5}, "TASK against HSE06": {"on_each_pair's_order": {"agree": 0, "disagree": 0, "too_close_to_tell": 3}, "mean_difference": -0.0117, "mean_absolute_difference_as_percent_of_the_mean_size": 8.1}, "LAK against HSE06": {"on_each_pair's_order": {"agree": 0, "disagree": 0, "too_close_to_tell": 3}, "mean_difference": -0.0133, "mean_absolute_difference_as_percent_of_the_mean_size": 9.3}}}, {"quantity": "the electrons' optical mass, in free electron masses", "methods_and_checks": ["Plane-wave PAW calculations in VASP 6.6.1 (our patched build) of ordered supercells with the undoped lattice, on r²SCAN's structures (with rVV10 in a layered host), with no spin–orbit coupling. Our own script unfolds their bands onto the host's. The masses missed our check against measured plasma energies: for 10 pairs of host and dopant, HSE06's median error was 32%, and the meta-GGAs' 19 to 34%. In HSE06, Mo in In₂O₃ got no mass, and counts as a miss. P in Ge was within 1%, Sn in In₂O₃ about 10% too light, C in GaAs 45% too heavy, and Nb in SrTiO₃ 65% too light. Two labs' masses for Al in ZnO themselves differ by a factor of 1.8. Between two shapes of cell, for 120 donors and acceptors in r²SCAN, the dopant's effect on the Fermi level differed by a median of 0.006 eV (2% of its depth), and for one in ten by over 0.04 eV (9%). Its effect on the mass differed by under 4% of the mass for nine in ten."], "agreement": {"margin": 0.03, "all methods": {"on_each_pair's_order": {"agree": 0, "disagree": 0, "too_close_to_tell": 3}}, "r²SCAN against HSE06": {"on_each_pair's_order": {"agree": 0, "disagree": 0, "too_close_to_tell": 3}, "mean_difference": 0.0107, "mean_absolute_difference_as_percent_of_the_mean_size": 3.3}, "TASK against HSE06": {"on_each_pair's_order": {"agree": 0, "disagree": 0, "too_close_to_tell": 3}, "mean_difference": -0.00167, "mean_absolute_difference_as_percent_of_the_mean_size": 0.9}, "LAK against HSE06": {"on_each_pair's_order": {"agree": 0, "disagree": 0, "too_close_to_tell": 3}, "mean_difference": 0.016, "mean_absolute_difference_as_percent_of_the_mean_size": 5.0}}}, {"quantity": "the electrons' optical mass over that of the undoped host's rigid bands with as many, less one, in %", "methods_and_checks": ["Plane-wave PAW calculations in VASP 6.6.1 (our patched build) of ordered supercells with the undoped lattice, on r²SCAN's structures (with rVV10 in a layered host), with no spin–orbit coupling. Our own script unfolds their bands onto the host's. Between two shapes of cell, for 120 donors and acceptors in r²SCAN, the dopant's effect on the Fermi level differed by a median of 0.006 eV (2% of its depth), and for one in ten by over 0.04 eV (9%). Its effect on the mass differed by under 4% of the mass for nine in ten."], "agreement": {"margin": 8.0, "all methods": {"on_each_pair's_order": {"agree": 0, "disagree": 0, "too_close_to_tell": 3}}, "r²SCAN against HSE06": {"on_each_pair's_order": {"agree": 0, "disagree": 0, "too_close_to_tell": 3}, "mean_difference": 1.33, "mean_absolute_difference_as_percent_of_the_mean_size": null}, "TASK against HSE06": {"on_each_pair's_order": {"agree": 0, "disagree": 0, "too_close_to_tell": 3}, "mean_difference": 0.667, "mean_absolute_difference_as_percent_of_the_mean_size": null}, "LAK against HSE06": {"on_each_pair's_order": {"agree": 0, "disagree": 0, "too_close_to_tell": 3}, "mean_difference": 1.33, "mean_absolute_difference_as_percent_of_the_mean_size": null}}}]}